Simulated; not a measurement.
{"material": "amorphous Nb₄₇Ti₃₈Si₁₅ oxide", "nominal_atomic_percent": {"Nb": 14.53, "O": 69.09, "Si": 4.64, "Ti": 11.75}, "how_its_cells_were_made": "The learned potential PET-MAD-S 1.6 cooled 6 melts of about 99 atoms (starting temperature 3300 to 4200 K) at 72 to 93 K/ps, with its pressure corrected to DFT's, to 45% of their starting temperature, and then to 300 K in a few ps. VASP, in r²SCAN+rVV10 without spin, then relaxed each glass's atoms and volume at 0 K. Springs kept the hot anions from pairing. So fast a quench leaves more disorder than a real glass has, and the composition may really crystallise or unmix.", "cell": "Number 6 of 6. One cell's values scatter about the glass's.", "atoms_in_the_cell": {"Nb": 14, "O": 67, "Si": 5, "Ti": 11}, "structure": {"method": "A learned potential's quench, last relaxed in r²SCAN+rVV10 by our DFT code.", "cubic_cell_side_angstrom": 11.194, "positions_angstrom": {"Nb": [[10.84, 11.03, 2.26], [2.13, 1.59, 5.73], [8.23, 4.17, 0.08], [9.19, 7.83, 1.57], [5.0, 3.77, 4.64], [10.18, 9.95, 8.86], [4.21, 9.96, 4.54], [9.03, 2.24, 8.16], [1.46, 3.34, 8.62], [4.32, 5.58, 9.12], [4.23, 8.82, 9.66], [10.26, 6.21, 4.53], [7.97, 8.02, 5.55], [7.1, 0.5, 6.13]], "O": [[5.94, 9.64, 9.63], [0.21, 1.62, 3.0], [9.83, 3.92, 1.13], [5.91, 4.78, 5.89], [7.57, 2.48, 1.1], [10.03, 7.72, 11.07], [10.79, 2.77, 8.07], [10.3, 9.83, 7.07], [5.4, 10.99, 5.76], [7.92, 8.37, 3.09], [9.71, 9.66, 1.59], [8.44, 6.16, 4.74], [7.34, 8.43, 0.39], [1.36, 8.2, 1.19], [1.42, 4.1, 2.55], [7.44, 0.59, 2.61], [0.62, 9.9, 9.79], [1.54, 2.84, 10.24], [0.82, 2.76, 5.25], [9.7, 0.52, 8.95], [6.68, 2.03, 4.95], [9.68, 0.94, 1.14], [4.14, 7.21, 8.2], [7.83, 9.89, 5.94], [9.94, 11.07, 4.14], [6.44, 4.84, 0.14], [3.17, 4.39, 8.26], [7.48, 11.09, 11.18], [9.15, 2.54, 3.66], [0.63, 5.73, 0.05], [3.85, 2.46, 5.3], [4.07, 8.59, 5.78], [10.82, 7.44, 8.51], [8.19, 6.15, 1.2], [8.5, 9.31, 9.43], [0.52, 9.51, 3.47], [9.9, 8.21, 5.14], [9.03, 5.35, 9.97], [7.16, 1.11, 7.81], [5.99, 3.6, 3.09], [10.46, 7.14, 2.73], [9.1, 1.42, 6.2], [0.51, 5.14, 8.69], [8.41, 2.87, 9.84], [10.47, 4.56, 3.81], [3.53, 9.99, 10.98], [5.53, 9.69, 3.16], [3.44, 5.31, 10.76], [1.42, 9.0, 5.95], [8.29, 3.88, 7.29], [3.08, 8.82, 3.38], [2.22, 1.84, 7.55], [3.54, 4.84, 4.1], [1.16, 10.85, 1.2], [0.56, 0.36, 5.73], [5.67, 7.14, 2.2], [6.24, 7.79, 4.77], [6.06, 5.02, 8.63], [2.5, 7.83, 10.26], [10.73, 5.83, 6.33], [5.2, 7.19, 10.46], [7.7, 7.04, 7.11], [1.32, 6.39, 4.13], [2.74, 6.35, 2.12], [1.88, 6.7, 7.11], [3.25, 9.58, 8.23], [2.94, 0.11, 4.61]], "Si": [[8.06, 0.9, 1.1], [6.3, 8.26, 3.2], [2.23, 5.3, 3.26], [7.32, 9.64, 10.49], [0.41, 6.34, 7.57]], "Ti": [[2.78, 8.3, 6.99], [7.15, 5.22, 7.19], [6.4, 6.66, 0.61], [2.21, 6.48, 0.33], [10.9, 3.37, 2.5], [10.4, 1.52, 4.88], [10.55, 6.31, 10.05], [7.41, 2.31, 3.25], [1.76, 9.58, 11.19], [11.12, 9.77, 5.33], [1.58, 8.03, 3.02]]}}, "density": {"method": "The volume that VASP's r²SCAN+rVV10 gave after the learned potential's quench.", "known_error": "It was 4% from the measured density (root mean square) in 45 oxide glasses and dense films.", "g_per_cm3": 3.6}, "thermal_conductivity": {"method": "Calculated by the harmonic theory of Allen and Feldman, in r²SCAN+rVV10 without spin, by our plane-wave PAW DFT code. That relaxed the cell's atoms again at its volume, to 0.003 eV/Å, and found its force constants by perturbation theory, at 500 eV and Γ. They were interpolated to 4×4×4 wavevectors, with the long-ranged forces of the Born charges. A mode's diffusivity sums its couplings to the others by the heat flux, and we gave that sum's delta function a Gaussian's standard deviation of 1.2 meV, which is four spacings of the lower half of the modes. The modes have Bose–Einstein statistics, and the structure is frozen at every temperature. Anharmonicity, the long free paths of sound waves, any electrons' heat and a film's interfaces are left out.", "known_error": "It usually reads low, and it failed its check on films. For about 55 bulk oxide glasses at room temperature, it gave a median 0.8 of the measured value, and 0.65 to 1.1 for eight in ten. About a quarter of those were measured as diffusivities, which we multiplied by our own heat capacities. For 19 oxide and nitride films the median was 0.8 too, but that range was 0.5 to 1.6, and it predicted the changes between one laboratory's films no better than assuming none. In–Zn and In–Ga–Zn oxides read 0.45 to 0.75, and no oxide of Hf or Zr could be checked. Other temperatures are nearly unchecked, and the cold values can be much lower still, as Si₃N₄'s was at 100 K.", "at_300_k_w_per_m_k": 0.787, "along_x_y_and_z_at_300_k_w_per_m_k": [0.828, 0.755, 0.778], "by_temperature_w_per_m_k": {"100 K": 0.408, "150 K": 0.557, "200 K": 0.659, "250 K": 0.733, "300 K": 0.787, "400 K": 0.858, "500 K": 0.901, "600 K": 0.927}}, "dielectric_response": {"method": "Perturbation theory in r²SCAN+rVV10 by our DFT code, on a shifted 2×2×2 mesh, with the ions' part from the harmonic modes at Γ. One soft mode can dominate that part in a cell.", "known_error": "These weren't themselves checked against measurements. In 356 oxide cells both constants were a median 2% above those of a method in VASP, whose static constant erred by about 25% against measured oxides. That one was 1.6 to 1.8 times too high for five of nine films with much La or Zr, and only 0.4 to 0.6 of the four highest measured constants, those of Nb₂O₅, SrTa₂O₆, LaLuO₃ and a bismuth borate.", "electronic_dielectric_constant": 4.07, "static_dielectric_constant": 22.9, "mean_born_charges_e": {"Nb": 6.16, "O": -2.38, "Si": 3.82, "Ti": 4.89}}, "run_times": ["r²SCAN+rVV10 relaxation, perturbation theory with a field and Allen–Feldman sums in our DFT code (97 atoms): 577 s on 16 vCPUs (AMD EPYC)."]}